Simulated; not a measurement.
{"formula": "Ba2Sc2O5", "space_group": "Pbam", "property": "dielectric response", "method": {"name": "r²SCAN perturbation theory, at 0 K", "program": "dft", "known_error": "In our tests against measurements, in r²SCAN, electronic permittivities under 5, in transition metals' compounds, were typically 10% off (4 crystals), and static ones under 20 were 4% off (85, mostly measured at room temperature)."}, "notes": ["The indices and the reflectance, at normal incidence, hold well below the gap and above the vibrations, and the polarisability is by Clausius and Mossotti's relation. A single permittivity is a mean over directions, and the single index and the reflectance follow from the mean electronic permittivity. The principal indices are listed lowest first, and the birefringence is their spread.", "Tensors have x along a and y in the plane of a and b, and a Born tensor is that of the atom at its site's listed position, with a row for each direction of the field. An element's sites are numbered in the structure's order.", "The listed frequencies are harmonic, at Γ and transverse, with each degenerate set given once. Stability away from Γ wasn't calculated.", "The remaining notes are on the crystal's structure and ground state.", "The gap in r²SCAN is typically 20 to 30% too narrow, by our tests."], "values": {"static_permittivity": 17.7, "electronic_permittivity": 4.1, "ionic_permittivity": 13.6, "refractive_index": 2.03, "principal_refractive_indices": [2.013, 2.026, 2.036], "birefringence": 0.023, "reflectance_below_the_gap": 0.115, "electronic_polarisability_Å3_per_formula_unit": 17.1, "static_permittivity_tensor": [[18.8, 0, 0], [0, 18.5, 0], [0, 0, 15.9]], "electronic_permittivity_tensor": [[4.05, 0, 0], [0, 4.15, 0], [0, 0, 4.1]], "born_charges_e": [{"site": "Ba", "mean": 2.65, "tensor": [[2.72, 0.24, 0], [0.26, 2.8, 0], [0, 0, 2.43]]}, {"site": "Sc", "mean": 3.67, "tensor": [[3.48, -0.54, 0], [-0.72, 3.54, 0], [0, 0, 3.98]]}, {"site": "O1", "mean": -2.56, "tensor": [[-2.43, 0.59, 0], [0.84, -3.12, 0], [0, 0, -2.14]]}, {"site": "O2", "mean": -2.57, "tensor": [[-2.13, -0.07, 0], [-0.13, -2.16, 0], [0, 0, -3.43]]}, {"site": "O3", "mean": -2.46, "tensor": [[-2.85, -0.76, 0], [-0.69, -2.62, 0], [0, 0, -1.91]]}], "infrared_active_frequencies_cm-1": [83, 100, 142, 142, 158, 162, 194, 205, 232, 263, 299, 304, 306, 321, 366, 399, 412, 452, 478, 556, 587, 699], "permittivity_that_each_adds": [0.15, 0.14, 2.41, 2.93, 1.4, 0.0, 0.03, 0.01, 0.05, 0.43, 0.03, 1.76, 1.66, 0.92, 0.1, 0.0, 0.08, 0.74, 0.37, 0.37, 0.0, 0.06], "other_optical_frequencies_cm-1": [72, 77, 87, 94, 96, 98, 121, 159, 173, 180, 196, 202, 205, 245, 254, 254, 272, 301, 314, 319, 362, 379, 402, 439, 439, 445, 453, 559, 725], "highest_polar_longitudinal_frequency_cm-1": 730}, "structure": {"cell": {"a": 5.967, "b": 11.808, "c": 3.996}, "sites": [["Ba", "4g", 0.2344, 0.1264, 0], ["Sc", "4h", 0.2364, 0.8674, 0.5], ["O", "2b", 0, 0, 0.5], ["O", "4g", 0.1928, 0.4013, 0], ["O", "4h", 0.0202, 0.742, 0.5]], "relaxed_in": "r²SCAN", "starting_structure": "a calculated one from the Materials Project"}, "ground_state": {"method": "r²SCAN", "program": "dft", "energy_above_hull_meV_per_atom": 18, "magnetic_order": "none"}, "notes_on_the_results": {"notes": ["Of the 13.6 that the ions add to the mean permittivity, 2.93 comes from the vibration at 142 cm⁻¹ (kinetic energy 41% O, 37% Ba and 22% Sc), 2.41 from that at 142 cm⁻¹ (49% O, 33% Ba and 19% Sc) and 1.76 from that at 304 cm⁻¹ (61% O and 39% Sc). The lowest vibration that adds 0.1 or more is at 83 cm⁻¹ (90% Ba), and adds 0.15. The polar vibrations' mean frequency, weighted by what each adds and taken over inverse squares, is 180 cm⁻¹.", "The lowest optical vibration's kinetic energy is 83% Ba and 11% Sc, and the highest one's 85% O and 15% Sc.", "The structure's symmetry forbids piezoelectricity."]}, "run_times": {"this_property": ["r²SCAN DFPT Γ-point phonons, permittivity and Born charges with their ground state (18 atoms, 32 k-points, 32-point k-mesh for the density and further k-points of its own for the field's response): 42 s on 16 vCPUs (AMD EPYC)."]}}